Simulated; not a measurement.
{"formula": "Rb2NbCl4F2", "space_group": "C2/m", "property": "magnetic ordering temperature, exchange couplings and magnons", "method": {"name": "r²SCAN+rVV10 fit to collinear orders' energies, with a classical Monte Carlo", "program": "The DFT code and UppASD 6.0.2", "known_error": "On insulators in our tests, it came within a quarter of the measured ordering temperature for 8 of 17, and was mostly too high."}, "notes": ["The couplings are from the energies of collinear orders, with the relaxed crystal held. 16 runs were made, in cells of up to 36 atoms. The k-meshes have 12 to 24 points.", "The magnons are from linear spin-wave theory without anisotropy.", "The Curie–Weiss temperature is much rougher than an ordering temperature, and can have the wrong sign where couplings compete.", "A coupling's neighbours are the number of such pairs that an atom of its first site has, on average.", "With the same couplings, quantum spins S would have mean-field and Curie–Weiss temperatures (S + 1)/S times as large as these classical ones.", "The remaining notes are on the crystal's structure and ground state.", "Without a U, the gap in r²SCAN+rVV10 of a compound with moments on an open d shell can be several times too narrow.", "r²SCAN+rVV10 can choose the wrong magnetic order, or give one to a crystal that really has none."], "caution": "Some of these results are doubtful; see the notes after them.", "structure": {"cell": {"a": 8.945, "b": 10.079, "c": 6.751, "beta": 131.69}, "sites": [["Rb", "4g", 0, 0.2819, 0], ["Nb", "2c", 0, 0, 0.5], ["Cl", "4h", 0, 0.2439, 0.5], ["Cl", "4i", 0.1932, 0, 0.9791], ["F", "4i", 0.2502, 0, 0.5831]], "relaxed_in": "r²SCAN+rVV10", "starting_structure": "a calculated one, made by putting other elements into a structure from the Materials Project or the Crystallography Open Database and relaxing it with the learned potential PET-OMat"}, "values": {"neel_temperature_K": 7.7, "mean_field_temperature_K": 14, "curie_weiss_temperature_K": -14, "model_keeps_the_order": true, "magnon_bandwidth_meV": 7.4, "fastest_magnon_speed_km_per_s": 5.6, "slowest_magnon_speed_km_per_s": 0.59, "mean_spins_with_what_they_induce_μB": {"Nb": 1.0}, "chief_couplings": [{"pair": "Nb–Nb", "distance_Å": 6.74, "neighbours": 2, "spins": "opposed", "J_meV": -0.02}, {"pair": "Nb–Nb", "distance_Å": 6.74, "neighbours": 4, "spins": "parallel", "J_meV": 0.01}, {"pair": "Nb–Nb", "distance_Å": 7.13, "neighbours": 4, "spins": "opposed", "J_meV": -0.91}]}, "ground_state": {"method": "r²SCAN+rVV10", "program": "dft", "energy_above_hull_meV_per_atom": 0, "magnetic_order": "antiferromagnetic"}, "notes_on_the_results": {"notes": ["They are fitted to E = −Σ J e·e over pairs of unit vectors, so a positive J favours parallel spins. There are 5 couplings, out to 8.9 Å, which take in those of longer bonds. Of the couplings, 2 are too small to tell from none, and taken as none. The fit misses the energies by 0.01 meV per spin, where those energies span 3.7 meV per spin.", "All of one atom's couplings add up to: Nb +3.68 meV. In such a sum each counts as positive where it favours this order. In the model, parallel spins lie 3.7 meV per spin above this order, with the structure held.", "In the model this order is stable against every small turn, so no spiral, canting or other order lies lower.", "In one direction its order has next to no stiffness, since its layers or chains are hardly coupled or since couplings cancel, and a lone layer or chain of such spins never quite orders. So the Monte Carlo's figure is only an estimate: the temperature at which the order spreads across the finite sample that was simulated, or across one of its layers. Whether and where the real crystal orders would depend on its anisotropy and on quantum fluctuations, which are left out."]}, "run_times": {"this_property": ["r²SCAN+rVV10 single point, 16 runs (spin-polarised): from 5 s (18 atoms, 24 k-points) to 20 s (36 atoms, 12 k-points) on 16 vCPUs, summing to 2.6 min.", "UppASD, classical Heisenberg Monte Carlo temperature scan with the model's ground state and spin waves (2 spins and 10 couplings per cell, supercells of some thousands of spins): 19 s on 16 vCPUs (AMD EPYC).", "Together these used 46 vCPU-minutes."]}}